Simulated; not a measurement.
{"formula": "MnFeNi14", "space_group": "P4/mmm", "property": "orbital make-up of the electronic states", "method": {"name": "r²SCAN, with Löwdin's projections of the states", "program": "our DFT code", "known_error": "In our tests on 61 crystals, our DFT code and VASP agreed within 0.05 eV on a centre and 1 point on a share nine times in ten, but another choice of orbitals often changes a share by 10 to 60% of itself, and typically moves a centre by 0.1 eV, or by 0.3 for an early metal's d and 0.7 for a metal's p."}, "notes": ["Our DFT code projects the states on free atoms' orbitals, made orthogonal by Löwdin's method, and our own script averages over energy, so counts and shares are approximate.", "A shell's centre is the mean energy of the middle 80% of its filled states, over all its element's atoms, and its marks are the means around their 10% and 90% points. Its count includes its share of the bonds, so a formally empty shell has one too.", "Energies are from the Fermi level, and states are counted down to −12 eV. A shell may have gaps between its marks, so its centre is a mean and needn't be a level. Weight in a distant band can pull a mark far out, and the centre too.", "Densities of states are of both spins, and are converged to about 5%, except beside narrow peaks and in dips. Those at the Fermi level are averaged over about 0.1 eV, so beside a steep edge they take in its tail.", "The rest of the states lies in shells that aren't named, such as most elements' outer s, or in no orbital, as between the atoms. Most metals' empty p shells aren't projected on, so their neighbours' counts and shares take in part of that weight.", "The remaining notes are on the crystal's structure and ground state.", "r²SCAN puts the magnetic metals Cr, Fe and Co too low in energy beside many of their compounds, so one that has been made can seem unstable, most of all where that element is among its competing phases.", "r²SCAN can give a metal moments that are too large, or that the real one lacks, and can choose the wrong order."], "values": {"filled_shells": {"Mn 3d": {"electrons_per_atom": 5.7, "centre_eV": -2.68, "lower_mark_eV": -4.8, "upper_mark_eV": -0.9}, "Fe 3d": {"electrons_per_atom": 6.6, "centre_eV": -3.6, "lower_mark_eV": -5.4, "upper_mark_eV": -1.3}, "Ni 3d": {"electrons_per_atom": 8.8, "centre_eV": -2.35, "lower_mark_eV": -4.3, "upper_mark_eV": -0.8}}, "states_at_the_fermi_level_per_eV_per_atom": 1.05, "mean_states_per_eV_per_atom_in_ranges_from_the_fermi_level": {"−1.5 to 0 eV": 1.67, "−0.3 to 0 eV": 0.91, "0 to 0.3 eV": 0.99, "0 to 1.5 eV": 0.69}, "shares_at_the_fermi_level_percent": {"Ni 3d": 88, "Fe 3d": 2, "Mn 3d": 2, "the rest": 9}, "states_at_the_fermi_level_per_eV_per_atom_of_its_element": {"Mn 3d": 0.26, "Fe 3d": 0.34, "Ni 3d": 1.05}}, "structure": {"cell": {"a": 4.955, "c": 7.006}, "sites": [["Mn", "1a", 0, 0, 0], ["Fe", "1c", 0.5, 0.5, 0], ["Ni", "1b", 0, 0, 0.5], ["Ni", "1d", 0.5, 0.5, 0.5], ["Ni", "2e", 0, 0.5, 0.5], ["Ni", "2f", 0, 0.5, 0], ["Ni", "8r", 0.2515, 0.2515, 0.2532]], "relaxed_in": "r²SCAN", "starting_structure": "a calculated one from the Alexandria database"}, "ground_state": {"method": "r²SCAN", "program": "our DFT code", "energy_above_hull_meV_per_atom": 17, "magnetic_order": "ferromagnetic"}, "notes_on_the_results": {"notes": ["Within 1.5 eV of the Fermi level the density of states, per eV and atom and averaged over about 0.1 eV, is highest (2.91) at −1.15 eV. Within 1.5 eV of the Fermi level it is lowest (0.44) at +0.80 eV."]}, "run_times": {"this_property": ["Our DFT code, r²SCAN single point with density of states (16 atoms, 245 k-points, 1,690-point k-mesh for the density of states, spin-polarised): 1.8 min on 16 vCPUs (Intel Xeon)."]}}